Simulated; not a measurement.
{"formula": "KLuBeF6", "space_group": "P2_1/m", "property": "relaxed structure and formation energy", "method": {"name": "r²SCAN", "program": "dft", "known_error": "On oxides and halides in our tests, it missed measured formation enthalpies by 0.07 eV per atom and volumes by 1% on average. Its competing phases and elements may have used any of our builds. Put on one zero, their energies agreed within 0.13 meV per atom in nine of ten, but about one magnetic run in fifty ended in another state."}, "notes": ["A learned potential took the relaxation's first steps, and DFT finished it. No distortion of lower symmetry was looked for, except any that an order of spins or orbitals brings, so the crystal may be unstable against one.", "The hull is built from a list of measured and predicted phases of these elements, in the same method. Most of those were relaxed by a learned potential and then loosely by DFT, which in a few left the potential's cell as it was.", "A label such as F1 counts that element's sites, in the structure's order.", "The formation energy is relative to bcc K, hcp Lu (ferromagnetic in r²SCAN, unlike the real metal; the moments lower that metal by about 25 meV per Lu atom), hcp Be and F₂ molecules.", "Our list of phases has no other structure of this formula, so none was compared.", "The relaxed crystal is itself among the listed phases, one from the Materials Project.", "r²SCAN puts Lu's filled 4f levels above fluorine's 2p band, so a fluoride's gap can be too narrow in r²SCAN. In our tests two Lu fluorides' gaps lay 1.2 to 1.3 eV under those with Y in place of Lu, against 0.2 to 0.3 in HSE06.", "The gap of a halide in r²SCAN is typically 25 to 35% too narrow, by our tests."], "values": {"formation_energy_eV_per_atom": -3.858, "energy_above_hull_meV_per_atom": 0, "cohesive_energy_eV_per_atom": 5.44, "band_gap_eV": 7.84, "gap_is_direct": false, "least_direct_gap_eV": 7.89, "density_g_per_cm3": 4.9, "volume_Å3_per_atom": 12.69, "magnetic_order": "none", "dimensions_of_bonding": 3, "is_polar": false, "nearest_neighbours_Å": {"Be–F": 1.53, "Lu–F": 2.2, "K–F": 2.72}, "neighbours": {"K": "12 F at 2.72 to 3.14 Å [distorted KF₁₂ anticuboctahedron; 2 more F at 3.64 Å]", "Lu": "8 F at 2.20 to 2.35 Å", "Be": "4 F (1 at 1.53, 2 at 1.55 and 1 at 1.56 Å) [BeF₄ tetrahedron]", "F1": "1 Be at 1.53 Å, 1 Lu at 2.23 Å and 1 K at 3.14 Å", "F2": "1 Be at 1.56 Å, 1 Lu at 2.35 Å and 3 K (2 at 2.92 and 1 at 3.03 Å)", "F3": "1 Be at 1.55 Å, 1 Lu at 2.20 Å and 2 K at 2.95 and 2.98 Å", "F4": "2 Lu at 2.22 Å (112° apart) and 2 K at 2.72 and 2.77 Å"}, "shortest_distances_of_other_pairs_Å": {"K–Be": 3.31, "Lu–Be": 3.62, "Lu–Lu": 3.68, "K–K": 3.89, "K–Lu": 3.9}, "lowest_mixture_of_other_formulas": [{"formula": "KLu3F10", "space_group": "P6_3mc", "share_of_atoms": 0.518, "formation_energy_eV_per_atom": -4.235, "structure_is_from": "the Materials Project"}, {"formula": "KBe2F5", "space_group": "C2", "share_of_atoms": 0.296, "formation_energy_eV_per_atom": -3.43, "structure_is_by_analogy": true}, {"formula": "KBeF3", "space_group": "P2_12_12_1", "share_of_atoms": 0.185, "formation_energy_eV_per_atom": -3.383, "structure_is_from": "the Materials Project"}], "energy_above_that_mixture_meV_per_atom": -19}, "structure": {"cell": {"a": 6.289, "b": 5.725, "c": 6.892, "beta": 112.96}, "sites": [["K", "2e", 0.0695, 0.25, 0.2072], ["Lu", "2e", 0.3873, 0.25, 0.8217], ["Be", "2e", 0.7672, 0.25, 0.5369], ["F", "2e", 0.552, 0.25, 0.5879], ["F", "2e", 0.9891, 0.25, 0.7435], ["F", "4f", 0.2291, 0.5329, 0.5963], ["F", "4f", 0.3221, 0.5017, 0.0379]], "relaxed_in": "r²SCAN", "before_relaxation": {"source": "a calculated one from the Materials Project", "space_group": "P2_1/m", "cell": {"a": 6.392, "b": 5.732, "c": 7.005, "beta": 113.12}, "sites": [["K", "2e", 0.0711, 0.25, 0.2032], ["Lu", "2e", 0.3905, 0.25, 0.8217], ["Be", "2e", 0.7661, 0.25, 0.5356], ["F", "2e", 0.5582, 0.25, 0.5952], ["F", "2e", 0.9904, 0.25, 0.7383], ["F", "4f", 0.235, 0.5308, 0.5985], ["F", "4f", 0.325, 0.5011, 0.034]]}}, "notes_on_the_results": {"notes": ["Through its 8 F, Lu shares edges with 2 Lu, and corners with 4 Be. Through its 4 F, Be shares corners with 4 Lu. That count leaves out K.", "No moments survive from a start with parallel spins.", "The band gap is indirect, from the zone-boundary point k = (0, 0, 0.5) to Γ. The least direct gap lies at Γ. Here k is in the reciprocal axes of the conventional cell."]}, "run_times": {"relaxation_and_ground_state": ["r²SCAN single point (18 atoms, 40 k-points, spin-polarised): 16 s on 4 vCPUs (AMD EPYC).", "r²SCAN single point (18 atoms, 180 k-points): 9 s on 16 vCPUs (AMD EPYC).", "r²SCAN relaxation (18 atoms, 40 k-points, 5 steps): 8 s on 16 vCPUs (AMD EPYC).", "r²SCAN single point with band energies (18 atoms, 40 k-points, bands at 114 k-points): 9 s on 16 vCPUs (AMD EPYC).", "r²SCAN single point with band energies, 2 runs (18 atoms, 40 k-points): 10 s (bands at 10 k-points) and 12 s (bands at 20 k-points) on 4 vCPUs (AMD EPYC).", "Together these used 9.5 vCPU-minutes."]}}